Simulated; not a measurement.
{"formula": "BaSi2O5", "space_group": "Pnma", "property": "core-level binding energy in X-ray photoemission", "of": {"line": "Si 2p3/2"}, "method": {"name": "HSE06 without the valence electrons' spin–orbit coupling, with a core electron taken out of one atom in a supercell of 64 atoms, and the valence electrons relaxed (ΔSCF)", "program": "dft", "known_error": "In our tests without moments, this calculation in HSE06 missed 25 measured lines of B to Ti by 0.45 eV on average, mostly on the low side."}, "notes": ["The hole leaves the supercell charged. The DFT code adds 0.73 eV for its periodic images, with the electrons' permittivity of 2.6 to 2.7 that it gives in r²SCAN.", "Counted from the valence band's top, an energy tells as much of that top as of the atom's charge, and a spectrum that is counted from the Fermi level would lie higher.", "The energies are the calculation's own, with no measured line to set their scale. In the supercell, the DFT code's search for a lower state of the electrons was off. Satellites, vibrations and surfaces are left out.", "The remaining notes are on the crystal's structure and ground state.", "The gap in r²SCAN is typically 20 to 30% too narrow, by our tests."], "values": {"binding_energy_from_the_valence_band_top_eV": 98.84, "counted_from": "the valence band's top"}, "structure": {"cell": {"a": 13.557, "b": 7.7, "c": 4.633}, "sites": [["Ba", "4c", 0.0437, 0.25, 0.2152], ["Si", "8d", 0.1834, 0.5481, 0.6378], ["O", "4c", 0.3384, 0.25, 0.0448], ["O", "8d", 0.0865, 0.0375, 0.7619], ["O", "8d", 0.219, 0.0541, 0.3459]], "relaxed_in": "r²SCAN", "starting_structure": "a measured one from the Crystallography Open Database"}, "ground_state": {"method": "r²SCAN", "program": "dft", "energy_above_hull_meV_per_atom": 0, "magnetic_order": "none"}, "notes_on_the_results": {"notes": ["The same calculation in plain r²SCAN gives 101.37 eV. Part of that difference is the core's own, and alike in all of the element's crystals."]}, "run_times": {"this_property": ["HSE06 single point (32 atoms, 8 k-points): 40 s on 16 vCPUs (AMD EPYC).", "r²SCAN DFPT permittivity and Born charges with their ground state (32 atoms, 24 k-points): 30 s on one H100 GPU.", "pydefect, image-charge correction: 2 s on 4 vCPUs (AMD EPYC).", "HSE06 ΔSCF core-level binding energy from a ground state and a spin-polarised core-hole run (64 atoms, 4 k-points): 6.1 min on 32 vCPUs (AMD EPYC).", "r²SCAN single point (32 atoms, 8 k-points): 5 s on 4 vCPUs (AMD EPYC).", "r²SCAN ΔSCF core-level binding energy from a ground state and a spin-polarised core-hole run (64 atoms, 4 k-points): 65 s on 16 vCPUs (AMD EPYC).", "Together these used 3.7 vCPU-hours and 30 s of an H100."]}}